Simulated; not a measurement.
{"formula": "SrZrO3", "space_group": "Imma", "property": "infrared spectrum", "method": {"name": "r²SCAN, from the harmonic vibrations at Γ and the Born charges", "program": "dft", "known_error": "In our tests of r²SCAN on 200 measured infrared and Raman lines of 41 crystals, half of the frequencies were within 1.6% and nine in ten within 7%, soft ones worst, but no intensity was compared with a measurement."}, "notes": ["By symmetry, the optical modes are 3Ag + 2B1g + 3B2g + 4B3g, seen in Raman spectra alone; 5B1u + 4B2u + 4B3u, seen in infrared spectra alone; and 2Au, seen in neither.", "Only a few kinds of bond are examined in naming a mode's motion, so it may also stretch others.", "The lines are at their harmonic, transverse frequencies. Stability away from Γ wasn't calculated. Intensities are areas, averaged over directions and for a mole of the formula as it's written. A relative one has the largest as 100, and is null where symmetry forbids the line. Brackets give the direction of the field that is absorbed. Only the main shares of the kinetic energy are given.", "The remaining notes are on the crystal's structure and ground state.", "The gap in r²SCAN is typically 20 to 30% too narrow, by our tests."], "caution": "Some of these results are doubtful; see the notes after them.", "structure": {"cell": {"a": 5.825, "b": 8.181, "c": 5.843}, "sites": [["Sr", "4e", 0, 0.25, 0.4895], ["Zr", "4a", 0, 0, 0], ["O", "4e", 0, 0.25, 0.9179], ["O", "8g", 0.25, 0.0451, 0.25]], "relaxed_in": "r²SCAN", "starting_structure": "a calculated one from the Materials Project"}, "values": {"infrared_active_lines": 13, "strongest_line_cm-1": 222, "its_intensity_km_per_mol": 1150, "total_intensity_km_per_mol": 6431, "highest_polar_longitudinal_frequency_cm-1": 725, "lines": [{"frequency_cm-1": 76, "symmetry": "B2g", "relative_intensity": null, "raman_active": true, "kinetic_energy": "O 52%, Sr 48%"}, {"frequency_cm-1": 84, "symmetry": "B1g", "relative_intensity": null, "raman_active": true, "kinetic_energy": "O 100%"}, {"frequency_cm-1": 88, "symmetry": "B3u (∥ a)", "relative_intensity": 33, "raman_active": false, "kinetic_energy": "O 50%, Sr 44%"}, {"frequency_cm-1": 131, "symmetry": "B3g", "relative_intensity": null, "raman_active": true, "kinetic_energy": "Sr 99%"}, {"frequency_cm-1": 139, "symmetry": "B2u (∥ b)", "relative_intensity": 26, "raman_active": false, "kinetic_energy": "Sr 58%, O 29%"}, {"frequency_cm-1": 142, "symmetry": "B2g", "relative_intensity": null, "raman_active": true, "kinetic_energy": "Sr 51%, O 49%"}, {"frequency_cm-1": 148, "symmetry": "Ag", "relative_intensity": null, "raman_active": true, "kinetic_energy": "Sr 96%"}, {"frequency_cm-1": 169, "symmetry": "B1u (∥ c)", "relative_intensity": 8, "raman_active": false, "kinetic_energy": "Sr 60%, Zr 26%"}, {"frequency_cm-1": 193, "symmetry": "B3u (∥ a)", "relative_intensity": 0, "raman_active": false, "kinetic_energy": "O 75%"}, {"frequency_cm-1": 199, "symmetry": "B2u (∥ b)", "relative_intensity": 84, "raman_active": false, "kinetic_energy": "Zr 56%, O 42%"}, {"frequency_cm-1": 220, "symmetry": "B3u (∥ a)", "relative_intensity": 82, "raman_active": false, "kinetic_energy": "O 55%, Zr 41%"}, {"frequency_cm-1": 222, "symmetry": "B1u (∥ c)", "relative_intensity": 100, "raman_active": false, "kinetic_energy": "O 55%, Zr 45%"}, {"frequency_cm-1": 226, "symmetry": "Au", "relative_intensity": null, "raman_active": false, "kinetic_energy": "O 94%"}, {"frequency_cm-1": 259, "symmetry": "Ag", "relative_intensity": null, "raman_active": true, "kinetic_energy": "O 96%"}, {"frequency_cm-1": 284, "symmetry": "B1u (∥ c)", "relative_intensity": 0, "raman_active": false, "kinetic_energy": "O 63%, Zr 36%"}, {"frequency_cm-1": 309, "symmetry": "Au", "relative_intensity": null, "raman_active": false, "kinetic_energy": "Zr 94%"}, {"frequency_cm-1": 323, "symmetry": "B2u (∥ b)", "relative_intensity": 18, "raman_active": false, "kinetic_energy": "Zr 90%"}, {"frequency_cm-1": 331, "symmetry": "B1u (∥ c)", "relative_intensity": 27, "raman_active": false, "kinetic_energy": "Zr 51%, O 48%"}, {"frequency_cm-1": 380, "symmetry": "B2g", "relative_intensity": null, "raman_active": true, "kinetic_energy": "O 98%"}, {"frequency_cm-1": 389, "symmetry": "B3g", "relative_intensity": null, "raman_active": true, "kinetic_energy": "O 99%"}, {"frequency_cm-1": 417, "symmetry": "Ag", "relative_intensity": null, "raman_active": true, "kinetic_energy": "O 100%"}, {"frequency_cm-1": 491, "symmetry": "B2u (∥ b)", "relative_intensity": 56, "raman_active": false, "kinetic_energy": "O 99%", "motion": "stretches Zr–O"}, {"frequency_cm-1": 499, "symmetry": "B3u (∥ a)", "relative_intensity": 69, "raman_active": false, "kinetic_energy": "O 98%", "motion": "stretches Zr–O"}, {"frequency_cm-1": 527, "symmetry": "B1u (∥ c)", "relative_intensity": 55, "raman_active": false, "kinetic_energy": "O 99%", "motion": "stretches Zr–O"}, {"frequency_cm-1": 546, "symmetry": "B3g", "relative_intensity": null, "raman_active": true, "kinetic_energy": "O 100%", "motion": "stretches Zr–O"}, {"frequency_cm-1": 554, "symmetry": "B1g", "relative_intensity": null, "raman_active": true, "kinetic_energy": "O 100%", "motion": "stretches Zr–O"}, {"frequency_cm-1": 798, "symmetry": "B3g", "relative_intensity": null, "raman_active": true, "kinetic_energy": "O 100%", "motion": "stretches Zr–O"}]}, "ground_state": {"method": "r²SCAN", "program": "dft", "energy_above_hull_meV_per_atom": 0, "magnetic_order": "none"}, "notes_on_the_results": {"notes": ["The second strongest line, at 199 cm⁻¹, is 84% as strong as the strongest, so a small error could make them change places.", "The Born charges, as means over directions and each element's atoms, are 2.47 for Sr, 5.86 for Zr and −2.78 for O. A line's dipole needn't follow from the mean Born charges, since their principal values run from −4.59 to −1.74 for O."]}, "run_times": {"this_property": ["r²SCAN DFPT Γ-point phonons, permittivity and Born charges with their ground state (10 atoms, 4×4×4 k-mesh, further k-points of its own for the field's response): 20 s on 16 vCPUs (AMD EPYC)."]}}